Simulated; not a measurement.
{"formula": "ZrCrSi2", "space_group": "Pbam", "property": "orbital make-up of the electronic states", "method": {"name": "r²SCAN, with Löwdin's projections of the states", "program": "our DFT code", "known_error": "In our tests on 61 crystals, our DFT code and VASP agreed within 0.05 eV on a centre and 1 point on a share nine times in ten, but another choice of orbitals often changes a share by 10 to 60% of itself, and typically moves a centre by 0.1 eV, or by 0.3 for an early metal's d and 0.7 for a metal's p."}, "notes": ["Our DFT code projects the states on free atoms' orbitals, made orthogonal by Löwdin's method, and our own script averages over energy, so counts and shares are approximate.", "A shell's centre is the mean energy of the middle 80% of its filled states, over all its element's atoms, and its marks are the means around their 10% and 90% points. Its count includes its share of the bonds, so a formally empty shell has one too.", "Energies are from the Fermi level, and states are counted down to −17 eV. A shell may have gaps between its marks, so its centre is a mean and needn't be a level. Weight in a distant band can pull a mark far out, and the centre too.", "Densities of states are of both spins, and are converged to about 5%, except beside narrow peaks and in dips. Those at the Fermi level are averaged over about 0.1 eV, so beside a steep edge they take in its tail.", "The rest of the states lies in shells that aren't named, such as most elements' outer s, or in no orbital, as between the atoms. Most metals' empty p shells aren't projected on, so their neighbours' counts and shares take in part of that weight.", "The remaining notes are on the crystal's structure and ground state.", "r²SCAN puts the magnetic metals Cr, Fe and Co too low in energy beside many of their compounds, so one that has been made can seem unstable, most of all where that element is among its competing phases.", "A non-collinear magnetic order, of which none was calculated, may be lower.", "r²SCAN can give a metal moments that are too large, or that the real one lacks, and can choose the wrong order."], "caution": "The crystal's structure or ground state is in some doubt; see the notes after the results.", "values": {"filled_shells": {"Zr 4d": {"electrons_per_atom": 3.2, "centre_eV": -2.67, "lower_mark_eV": -6.8, "upper_mark_eV": -0.6}, "Cr 3d": {"electrons_per_atom": 5.3, "centre_eV": -2.3, "lower_mark_eV": -5.0, "upper_mark_eV": -0.6}, "Si 3p": {"electrons_per_atom": 2.8, "centre_eV": -3.64, "lower_mark_eV": -7.5, "upper_mark_eV": -1.4}}, "states_at_the_fermi_level_per_eV_per_atom": 0.43, "mean_states_per_eV_per_atom_in_ranges_from_the_fermi_level": {"−1.5 to 0 eV": 0.49, "−0.3 to 0 eV": 0.42, "0 to 0.3 eV": 0.55, "0 to 1.5 eV": 0.66}, "shares_at_the_fermi_level_percent": {"Cr 3d": 47, "Zr 4d": 32, "Si 3p": 14, "the rest": 7}, "states_at_the_fermi_level_per_eV_per_atom_of_its_element": {"Zr 4d": 0.55, "Cr 3d": 0.8, "Si 3p": 0.12}}, "structure": {"cell": {"a": 9.216, "b": 9.92, "c": 7.947}, "sites": [["Zr", "4g", 0.1695, 0.181, 0], ["Zr", "8i", 0.1723, 0.453, 0.2465], ["Cr", "4e", 0, 0, 0.2464], ["Cr", "8i", 0.0797, 0.7523, 0.25], ["Si", "4g", 0.0373, 0.617, 0], ["Si", "4g", 0.128, 0.8973, 0], ["Si", "4h", 0.0364, 0.6191, 0.5], ["Si", "4h", 0.1171, 0.9011, 0.5], ["Si", "8i", 0.1712, 0.1819, 0.3514]], "relaxed_in": "r²SCAN", "starting_structure": "a calculated one from the Materials Project"}, "ground_state": {"method": "r²SCAN", "program": "our DFT code", "energy_above_hull_meV_per_atom": 37, "magnetic_order": "antiferromagnetic"}, "notes_on_the_results": {"notes": ["Within 1.5 eV of the Fermi level the density of states, per eV and atom and averaged over about 0.1 eV, is highest (0.87) at +0.70 eV. Within 1.5 eV of the Fermi level it is lowest (0.39) at −0.10 eV.", "The remaining notes are on the crystal's structure and ground state.", "In its magnetic order, a distortion shifts atoms by up to 0.02 Å, which is averaged out in the structure that is given."]}, "run_times": {"this_property": ["Our DFT code, r²SCAN single point with density of states (96 atoms, 45 k-points, 225-point k-mesh for the density of states, spin-polarised): 34 min on 16 vCPUs (AMD EPYC)."]}}